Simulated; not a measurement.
{"formula": "Rb2UBrCl6", "space_group": "P1", "property": "orbital make-up of the electronic states", "method": {"name": "r²SCAN+U (U = 1 eV on uranium), with Löwdin's projections of the states", "program": "dft", "known_error": "We haven't tested it with a U on an f shell, and without a U another choice of orbitals often changes a share by 10 to 60% of itself, and typically moves a centre by 0.1 eV, or by 0.3 for an early metal's d and 0.7 for a metal's p."}, "notes": ["The DFT code projects the states on free atoms' orbitals, made orthogonal by Löwdin's method, and our own script averages over energy, so counts and shares are approximate.", "A shell's centre is the mean energy of the middle 80% of its filled states, over all its element's atoms, and its marks are the means around their 10% and 90% points. Its count includes its share of the bonds, so a formally empty shell has one too.", "Energies are from the valence-band top, and states are counted down to −12 eV, or −17 for Rb 4p, U 6d, Br 4p and Cl 3p. A shell may have gaps between its marks, so its centre is a mean and needn't be a level. Weight in a distant band can pull a mark far out, and the centre too.", "The U lowers the filled states of the shell that it acts on and raises the empty ones, so these figures depend on its size.", "In reality the 5f states of U are much changed by spin–orbit coupling and by correlation, which are left out, so their figures are only a rough guide.", "The shares of the highest filled and the lowest empty state are means over any states that are degenerate with them. Those within 0.3 eV can differ, since a flatter band nearby can outweigh that state.", "The rest of the states lies in shells that aren't named, such as most elements' outer s, or in no orbital, as between the atoms. Most metals' empty p shells aren't projected on, so their neighbours' counts and shares take in part of that weight.", "The d shell of U is wide enough to take in part of the neighbours' states, so its weight in the filled states can be too high.", "These states are calculated without spin–orbit coupling, which would split Br 4p and Rb 4p.", "The remaining notes are on the crystal's structure and ground state.", "The ground state's moments on uranium are the spins alone, without the orbital moments that spin–orbit coupling brings. The real moments on uranium, and their order, may be quite different, or they may vanish.", "In our tests on UO₂, CeO₂ and CeF₃, the gap in r²SCAN+U was about 1 to 3 eV too narrow (against the measured gaps in Chen and Kaltsoyannis, J. Phys. Chem. C 126, 11426, 2022; Lukens et al., Chemical Science, 2023; and Itoh et al., Journal of Luminescence, 2009).", "With spin–orbit coupling a gap in r²SCAN+U is usually too narrow, so it needn't be nearer the real one than the gap without.", "r²SCAN+U can choose the wrong magnetic order, or give one to a crystal that really has none."], "caution": "The crystal's structure or ground state is in some doubt; see the notes after the results.", "structure": {"cell": {"a": 6.549, "b": 7.219, "c": 9.143, "alpha": 107.34, "beta": 90.73, "gamma": 95.45}, "sites": [["Rb", "1a", 0, 0, 0], ["Rb", "1a", 0.508, 0.829, 0.5536], ["U", "1a", 1.0512, 0.3123, 0.4996], ["Br", "1a", 0.491, 0.9455, 0.9257], ["Cl", "1a", 0.1383, 0.9664, 0.3631], ["Cl", "1a", 0.2229, 0.4282, 0.2901], ["Cl", "1a", 0.3829, 0.3898, 0.6554], ["Cl", "1a", 0.7217, 0.2253, 0.3383], ["Cl", "1a", 0.8804, 0.1964, 0.709], ["Cl", "1a", 0.9648, 0.6611, 0.6271]], "relaxed_in": "r²SCAN+U (U = 1 eV on uranium)", "starting_structure": "a calculated one from the Alexandria database"}, "values": {"filled_shells": {"Rb 4p": {"electrons_per_atom": 6.0, "centre_eV": -9.96, "lower_mark_eV": -10.1, "upper_mark_eV": -9.7}, "U 6d": {"electrons_per_atom": 2.5, "centre_eV": null, "lower_mark_eV": null, "upper_mark_eV": -3.6}, "U 5f": {"electrons_per_atom": 2.6, "centre_eV": -2.42, "lower_mark_eV": -3.1, "upper_mark_eV": -1.7}, "Br 4p": {"electrons_per_atom": 5.8, "centre_eV": -0.18, "lower_mark_eV": -0.4, "upper_mark_eV": 0.0}, "Cl 3p": {"electrons_per_atom": 5.3, "centre_eV": -3.09, "lower_mark_eV": -4.2, "upper_mark_eV": -2.2}}, "shares_within_0.3_eV_of_the_valence_band_top_percent": {"Br 4p": 96, "U 5f": 1, "Cl 3p": 1, "the rest": 2}, "shares_within_0.3_eV_of_the_conduction_band_bottom_percent": {"U 5f": 74, "Cl 3p": 23, "Br 4p": 1, "the rest": 3}, "shares_of_the_highest_filled_state_percent": {"Br 4p": 97, "U 5f": 1, "Cl 3p": 1, "the rest": 1}, "shares_of_the_lowest_empty_state_percent": {"U 5f": 78, "Cl 3p": 18, "the rest": 3}, "other_spins_edge_below_the_valence_band_top_eV": 0.02, "other_spins_edge_above_the_conduction_band_bottom_eV": 0.49, "top_and_bottom_have_opposite_spins": false}, "ground_state": {"method": "r²SCAN+U", "program": "dft", "energy_above_hull_meV_per_atom": 58, "magnetic_order": "ferromagnetic", "kind_of_order_is_decided_in_this_method": false}, "notes_on_the_results": {"notes": ["Part of U 6d lies far down, among the s bands, which pull its lower mark down to −15.5 eV, and can pull its centre too, which comes out at −6.24 eV, so neither is given as a value.", "The highest energy at which Rb 4p holds most of the states is −9.59 eV, and the next band begins 5.15 eV above that.", "The remaining notes are on the crystal's structure and ground state.", "The crystal's relaxation moved far from the starting structure.", "The magnetic order is undecided, since the lowest states are too close to rank with confidence.", "The gap depends on the order: in r²SCAN+U and on the same k-points, another state, with opposed spins and no net moment, has a gap that is 0.06 eV wider.", "The electrons with a U may settle in several states, and this is the lowest that a search found in this cell."]}, "run_times": {"this_property": ["r²SCAN+U single point with density of states (10 atoms, 100 k-points, 504-point k-mesh for the density of states, spin-polarised): 2.0 min on 16 vCPUs (AMD EPYC)."]}}